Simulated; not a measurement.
{"property": "binding of a point defect to a dislocation", "host": "Si", "host_structure": "diamond-cubic", "dislocation": "perfect 60° dislocation", "burgers_vector": "1/2⟨110⟩, 3.85 Å long", "line": "⟨110⟩", "glide_plane": "{111}", "form": "glide set, with a 5/7 ring and its core atoms paired along the line (rings as seen along the line)", "defect": "Sb in place of Si", "series": ["Substitutes for Si, and its vacancy, at the perfect 60° dislocation (glide set) in Si, by defect", "Sb in place of Si at the dislocations of Si, by dislocation", "Substitutional Sb at the perfect 60° dislocation (glide set) in diamond-cubic elements, by host"], "definition": "The defect's energy in the perfect crystal less that at its best place found at the core, each over the same cell without it, so that a positive value means attraction. The defect is defined by the atoms added and removed, and may take any shape. The main value has the Fermi level at the middle of each method's own gap, and on each side the charge that HSE06 makes stable there, among those found. The cores' own bands keep their filling.", "cell": "A periodic cell of 576 atoms, 15.4 Å long along the line, has two straight dislocations of opposite sign. Each lies 18 Å from the nearest other, and the cell was strained to cancel its mean stress, except along the line. They were begun undissociated, and the cell is too small for widely split partials. One dislocation takes the defect.", "method": "Plane-wave PAW DFT in our DFT code, at 0 K, with no vibrations or spin–orbit coupling. Every run has a cutoff of 330 eV (the middle of its fade, and below the program's default for many elements) and Gaussian smearing of 0.01 eV. r²SCAN relaxed the structures, at its own lattice. The values in HSE06 and a dielectric-dependent r²SCAN hybrid (8.5% exact exchange, which is 1/ε∞ in r²SCAN) are single points on those. Each supercell's energy follows our DFT code's search for lower electronic states, magnetic ones included. The reference is a perfect supercell of 576 atoms with the same length along the line. Forces are under 0.02 eV/Å, at the k-point (¼, ¼, ¼). Charged cells have Kumagai and Oba's correction, with r²SCAN's static permittivity (a mean of 11.7), and the two cells are aligned by the potential at the atoms farthest from the cores. A charge counts only where our own test finds its carriers bound to the defect, and not spread through the cell or along a core. A carrier that only a hybrid's own relaxation would trap is missed.", "search": "At the core the learned potential PET-MAD made 79 relaxations, from unlike sites and from random leaps. At each charge of the main search another learned potential relaxed 59 starts. DFT relaxed 11 structures: the lowest of those and some sites picked for their strain or bonding, and at other charges its own lowest and some with a bond opened. The perfect crystal was searched likewise, with 3 in DFT.", "known_errors": "This kind of calculation missed its small check against measurements. In Si, r²SCAN binds neutral O 44% and neutral B 90% more strongly than measured, and neutral Au 53% more weakly, though measurements average over sites. A weaker check of sites, mostly against images of nitride alloys, passed with 9 of 10: in eight cases in GaN, AlN and diamond (four from one experiment) r²SCAN puts the solute on the observed side of the core, as its size alone would, and in GaN it picks the dislocation that gathers more Al, but not the one that gathers more Mg. Binding energies in other hosts, and the charge levels, are unchecked. In 15 repeats, a cell with 1.8 times the atoms changed r²SCAN's binding by 0.025 eV (3%) on average, and by up to 0.08 eV (20%) for a charged dopant in GaAs. In 5, a longer line changed it by 0.016 eV (1%) on average. In 29 random cases, two searches from different seeds, one twice as wide and neither with exchanges of atoms, gave main values within 0.05 eV in 25. For a vacancy and an interstitial in SiC they differed by 0.6 and 0.7 eV (19 and 66%). In 6 cases the energy at some charge differed by over 0.1 eV, so the other charges and the levels are less sure. On 67 bindings in 14 semiconductors, r²SCAN in VASP differed by 0.024 eV (2%) on average, and at most by 0.18 eV (43%), for Cu in InP. That leaves out five in which VASP ended in another spin state, and those in which it gave no value. In 58 tests of r²SCAN, PBEsol and RPBE on small cells, these settings gave forces within 0.5% of those at 600 eV with the default cores.", "doubts": ["Some of these results are doubtful; see the notes after them."], "charge": {"at_the_core": 1, "in_the_perfect_crystal": 1}, "binding_energy_eV": {"r²SCAN": 0.5, "HSE06": 0.47, "dielectric-dependent r²SCAN hybrid": 0.49}, "agreement": "All find attraction. They span 0.03 eV, or 6% of their mean size.", "by_charge": {"+1": {"r²SCAN at the core": "4 Si at 2.59–2.76 Å, 0.0 μB", "r²SCAN in the perfect crystal": "4 Si at 2.56 Å, 0.0 μB", "binding_eV": {"r²SCAN": 0.5, "HSE06": 0.47}}, "0": {"r²SCAN at the core": "leaves electrons in a band", "r²SCAN in the perfect crystal": "leaves electrons in a band"}, "−1": {"r²SCAN at the core": "leaves electrons in a band", "r²SCAN in the perfect crystal": "leaves electrons in a band"}}, "charge_levels": {"about": "Transitions between the charges that count, in eV above the perfect crystal's valence edge, so with no shallow, hydrogen-like ones. HSE06 has only the charges that r²SCAN makes stable in or near its gap, at the core or in the crystal. The core's are given only within the window in which the clean core stays neutral, as judged by the clean array's bands and by opening a bond to trap two carriers.", "r²SCAN": {"crystal's_gap": 0.77, "in_the_perfect_crystal": "none found", "window": [0.21, 0.34], "at_the_core": "none found", "binding_eV_with_the_Fermi_level_at_the_window's_ends": [0.5, 0.5]}, "HSE06": {"crystal's_gap": 1.15, "in_the_perfect_crystal": "none found", "window": [0.23, 0.73], "at_the_core": "none found", "binding_eV_with_the_Fermi_level_at_the_window's_ends": [0.47, 0.47]}}, "by_place": {"about": "r²SCAN's binding at each unlike place that it relaxed, with the charge +1 there and in the perfect crystal.", "columns": ["x from the core's middle (Å)", "y", "the clean site's volume (% over the crystal's)", "nearest atoms", "binding (eV)"], "rows": [[-0.5, -3.7, 13.2, "4 Si at 2.59–2.76 Å", 0.5], [-0.5, -3.7, 15.1, "4 Si at 2.59–2.74 Å", 0.48], [1.9, -3.0, 10.2, "4 Si at 2.59–2.75 Å", 0.38], [-0.5, 0.4, 2.6, "4 Si at 2.50–2.66 Å", 0.11], [-9.8, 8.7, 0.2, "4 Si at 2.56–2.57 Å", 0.03, "between the dislocations"], [-2.1, 3.5, -9.1, "4 Si at 2.49–2.54 Å", -0.28]]}, "structures_in_r²SCAN": {"about": "Of the main states. Atoms are given in Å from the guest, with z along the line, and at the core y normal to {111}. The crystal's nearest neighbours are 2.36 Å apart. A Löwdin charge depends on its basis, and suits only a comparison of the two places.", "clean_core": {"period_ang": 7.7, "in_7.70_ang_of_line": {"rings_of_3_4_5_or_7_atoms": {"5": 5, "7": 6}, "atoms_without_their_four_usual_neighbours": {}}, "shortest_and_longest_bonds_ang": {"Si–Si": [2.28, 2.54]}, "least_and_greatest_bond_angle_deg": [91, 138]}, "at_the_core": {"ang_from_the_core's_middle": 3.7, "side": "away from the extra half-plane (stretched)", "clean_site's_Voronoi_volume_percent_over_the_crystal's": 13.2, "clean_site's_neighbours": {"Si": 4}, "electron's_potential_energy_at_the_clean_site_over_the_far_atoms'_eV": -0.55, "nearest_atoms": "4 Si at 2.59–2.76 Å", "ang_off_its_site": 0.05, "host_atoms_that_moved_over_0.3_bonds": 0, "Lowdin_charge_e": 0.28, "moment_added_to_the_cell_muB": 0.0, "charge_correction_eV": 0.06, "atoms": ["Sb 0.00 0.00 0.00", "Si -1.45 0.72 2.02", "Si -0.04 -2.67 0.07", "Si -1.46 0.69 -2.13", "Si 2.66 0.69 0.24", "Si -0.05 -0.05 -3.88", "Si -0.05 -0.04 3.90", "Si 3.56 -0.22 -1.73", "Si -1.97 3.03 1.65", "Si 1.12 -3.37 -1.86", "Si -3.64 -0.23 1.84", "Si 1.12 -3.38 2.05", "Si -2.33 -3.41 0.00", "Si -1.91 3.01 -2.16", "Si -3.65 -0.25 -2.04", "Si 3.56 -0.24 2.21"]}, "in_the_perfect_crystal": {"nearest_atoms": "4 Si at 2.56 Å", "ang_off_its_site": 0.0, "host_atoms_that_moved_over_0.3_bonds": 0, "Lowdin_charge_e": 0.34, "moment_added_to_the_cell_muB": 0.0, "charge_correction_eV": 0.07, "atoms": ["Sb 0.00 0.00 0.00", "Si 1.21 -0.85 -2.09", "Si 1.21 -0.85 2.09", "Si -2.41 -0.85 0.00", "Si 0.00 2.56 0.00", "Si -0.01 0.01 3.90", "Si -0.01 0.01 -3.90", "Si -3.37 0.01 1.96", "Si -3.37 0.01 -1.96", "Si -2.24 -3.19 0.00", "Si 1.12 -3.19 -1.94", "Si 3.39 0.01 1.94", "Si 1.12 -3.20 1.94", "Si 3.39 0.01 -1.94", "Si -1.13 3.18 1.96", "Si -1.13 3.18 -1.96", "Si 2.27 3.18 0.00"]}}, "notes_on_the_results": {"doubts": ["In r²SCAN the clean cell would itself take up charge at that Fermi level, so the neutral line isn't the true reference there."]}, "run_times": ["r²SCAN relaxation of the host alone in the dipole's cell, with a search for lower electronic states, in our DFT code (576 atoms): 521 s on 32 vCPUs (Intel Xeon).", "a search of a defect's sites and shapes, with the learned potential PET-MAD, 2 runs (576 atoms): 154 to 204 s each on 16 vCPUs (AMD EPYC).", "r²SCAN relaxation of the defect in the dipole's cell, with a search for lower electronic states, in our DFT code, 11 runs (576 atoms): 26 to 159 s each on one H100.", "relaxations with a learned potential, and not DFT, 6 runs (576 atoms): 4 to 11 s each on one shared H100.", "HSE06 single point of the defect in the dipole's cell, with a search for lower electronic states, in our DFT code (576 atoms): 48 s on one H100.", "HSE06 single point of the host alone in the dipole's cell, with a search for lower electronic states, in our DFT code (576 atoms): 46 s on one H200.", "r²SCAN relaxation of carriers that the clean core traps, in the dipole's cell, with a search for lower electronic states, in our DFT code, 2 runs (576 atoms): 480 to 506 s each on 32 vCPUs (AMD EPYC).", "dielectric-dependent r²SCAN hybrid single point of the defect in the dipole's cell, with a search for lower electronic states, in our DFT code (576 atoms): 61 s on one H100.", "dielectric-dependent r²SCAN hybrid single point of the host alone in the dipole's cell, with a search for lower electronic states, in our DFT code (576 atoms): 60 s on one H200.", "r²SCAN relaxation of the host alone in the perfect supercell, with a search for lower electronic states, in our DFT code (576 atoms): 321 s on 32 vCPUs (AMD EPYC).", "r²SCAN relaxation of the defect in the perfect supercell, with a search for lower electronic states, in our DFT code, 3 runs (576 atoms): 315 to 526 s each on 32 vCPUs (AMD EPYC).", "HSE06 single point of the defect in the perfect supercell, with a search for lower electronic states, in our DFT code (576 atoms): 41 s on one H200.", "HSE06 single point of the host alone in the perfect supercell, with a search for lower electronic states, in our DFT code (576 atoms): 47 s on one H100.", "dielectric-dependent r²SCAN hybrid single point of the defect in the perfect supercell, with a search for lower electronic states, in our DFT code (576 atoms): 63 s on one H200.", "dielectric-dependent r²SCAN hybrid single point of the host alone in the perfect supercell, with a search for lower electronic states, in our DFT code (576 atoms): 56 s on one H200."]}